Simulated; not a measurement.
{"formula": "VOCl", "space_group": "Pmmn", "property": "relaxed structure and ground state", "method": {"name": "r²SCAN", "program": "ABINIT 10.8.3", "in_general": "The crystal is relaxed with density functional theory in ABINIT, a plane-wave PAW code, using r²SCAN, a meta-GGA functional, with spin. DFT starts from a learned potential's guess (PET-MAD or PET-OMat) where that lies near the starting structure, and from the starting structure too where the guess goes far. A few collinear magnetic orders are tried wherever a moment survives, and the relaxation keeps the starting symmetry unless such an order lowers it. All this is at 0 K, for perfectly ordered crystals, without zero-point energy, spin–orbit coupling, a Hubbard U or long-range dispersion forces. ABINIT's PAW files are the JTH set, which was made with PBE.", "caveats": ["With this program's PAW files, the formation energies of some oxides, nitrides and fluorides lay 0.04 to 0.07 eV per atom from another program's in tests."]}, "structure": {"origin_choice": 2, "cell": {"a": 3.311, "b": 3.765, "c": 8.284}, "sites": [["V", "2a", 0.25, 0.25, 0.1113], ["O", "2b", 0.25, 0.75, 0.0444], ["Cl", "2b", 0.25, 0.75, 0.6834]], "relaxed_in": "r²SCAN", "starting_structure": "a measured one from the Crystallography Open Database", "before_relaxation": {"space_group": "Pmmn", "origin_choice": 2, "cell": {"a": 3.3, "b": 3.78, "c": 7.91}, "sites": [["V", "2a", 0.25, 0.25, 0.1148], ["O", "2b", 0.25, 0.75, 0.0458], ["Cl", "2b", 0.25, 0.75, 0.6721]]}}, "values": {"volume_Å3_per_atom": 17.21, "density_g_per_cm3": 3.29, "formation_energy_eV_per_atom": -2.202, "band_gap_eV": 0.87, "least_direct_gap_eV": 0.92, "magnetic_order": "antiferromagnetic", "net_spin_moment_μB_per_formula_unit": 0.0, "largest_atomic_spin_moment_μB": 1.5}, "measured": ["Measured at an unlisted temperature: a = 3.300 Å, b = 3.780 Å and c = 7.910 Å (Haase and Brauer, Acta Crystallographica B 31, 2521, 1975; COD 2106692). The relaxed volume is 4.7% larger. In the measured cell, the relaxed fractional coordinates put every atom within 0.09 Å of its measured place."], "notes_on_the_results": {"notes": ["Relaxed VOCl: space group Pmmn, 6 atoms in the primitive cell, 17.21 Å³ per atom, 3.29 g/cm³", "Neighbours: V has 4 O (2 at 1.96 and 2 at 2.10 Å) and 2 Cl at 2.37 Å [VO₄Cl₂ octahedron, angles 80 to 104°]. O has 4 V (2 at 1.96 and 2 at 2.10 Å). Cl has 2 V at 2.37 Å (88° apart). The shortest V–V distance is 3.11 Å.", "The strongest bonds, judged by their lengths, form layers, and the shortest contact between those is Cl–Cl at 3.94 Å.", "DFT ends in this structure both from the starting structure and from a learned potential's guess.", "Formation energy: −2.202 eV per atom, from bcc V (space group Im-3m), O₂ molecules and Cl₂ molecules.", "Magnetism: antiferromagnetic, with no net moment. Spins are opposed in half of the V–V pairs at 3.11 Å and in all at 3.31 Å. The spins form alternating (110) layers, 2.5 Å apart. The pairs that O bridges at over 140° are V–O–V at 3.77 Å (147°), all opposed. The moments within atomic spheres, whose radii are about 0.4 of each atom's shortest bond and so grow with it, are V ±1.50 μB.", "This is the lowest state found from nine collinear starts. On the structure relaxed from parallel spins, rougher runs with fewer k-points give the states these energies in meV per V, by the share of V–V pairs that are opposed: this order (half at 3.12 Å, all at 3.34 Å, all at 3.76 Å and half at 6.87 Å), −18.3; 1/4 at 3.12 Å, half at 3.34 Å, half at 3.76 Å and 3/4 at 6.87 Å, −11.5; half at 3.12 Å, none at 3.34 Å, all at 3.76 Å and half at 6.87 Å, −5.2; half at 3.12 Å, all at 3.34 Å, none at 3.76 Å and half at 6.87 Å, −0.2; parallel, 0. With each relaxed and with the full k-points, this state lies 17.6 meV per V below parallel spins. In the rougher runs, another order has nearly this one's energy, and a gap in r²SCAN that is about 0.3 eV narrower. The list leaves out further states, from +0.1 up.", "This order strains the crystal by up to 0.4%, which is averaged out in the structure above.", "Band gap (r²SCAN): 0.87 eV, indirect. The least direct gap is 0.92 eV. That is in the zone of the magnetic cell, which is twice as large as the crystal's primitive cell and folds its bands."]}, "run_times": {"this_calculation": ["ABINIT, r²SCAN single point, 16 runs: from 45 s (6 atoms, 80 k-points, light settings) to 2.2 h (24 atoms, 32 k-points, spin-polarised, light settings) on 16 vCPUs, summing to 3.0 h.", "The learned potential PET-OMat, finite-difference Hessian to precondition DFT's relaxation, 6 runs: from 9 s (6 atoms) to 11 s (12 atoms) on 4 vCPUs, summing to 59 s.", "ABINIT, r²SCAN relaxation, 6 runs (spin-polarised): from 9.8 min (6 atoms, 192 k-points, 3 steps) to 61 min (12 atoms, 63 k-points, 9 steps) on 16 vCPUs, summing to 2.9 h.", "ABINIT, r²SCAN single point with band energies (12 atoms, 96 k-points, bands at 274 k-points, spin-polarised): 18 min on 16 vCPUs (Intel Xeon).", "Together these used 99 vCPU-hours."]}}